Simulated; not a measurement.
{"formula": "TiCrNi14", "space_group": "P4/mmm", "property": "electric field gradients and quadrupole couplings", "method": {"name": "r²SCAN", "program": "our DFT code", "known_error": "In our tests on 74 crystals, none a known magnet or with a U, 83 quadrupole couplings lay typically 10% from the measured ones, but small ones can be far off, and in four salts with nearly degenerate d orbitals Fe's Mössbauer splittings were mostly 1.6 to 3 times too large."}, "notes": ["The gradients are for atoms at rest. Vzz is the tensor's principal value of largest size. A coupling is the size of eQVzz/h, for the isotope's tabulated quadrupole moment Q (Stone, IAEA, INDC(NDS)-0833, 2021). A site's number counts its element's sites in the structure's order.", "The gradients are those of the magnetic state, whose order, uneven filling of the orbitals or slight distortion can give a site a gradient or an asymmetry that the structure's symmetry forbids. Where it makes a site's atoms differ, the largest is given. An NQR line leaves out the hyperfine field of that order, which would split it.", "The remaining notes are on the crystal's structure and ground state.", "r²SCAN puts the magnetic metals Cr, Fe and Co too low in energy beside many of their compounds, so one that has been made can seem unstable, most of all where that element is among its competing phases.", "r²SCAN can give a metal moments that are too large, or that the real one lacks, and can choose the wrong order."], "caution": "Some of these results are doubtful; see the notes after them.", "values": {"sites": {"Ti": {"Vzz_1e21_V_per_m2": -0.68, "asymmetry": 0.0, "Vzz_axis": "along c", "isotope": "49Ti", "quadrupole_coupling_size_MHz": 4.06, "highest_NQR_line_MHz": 0.87}, "Cr": {"Vzz_1e21_V_per_m2": 0.4, "asymmetry": 0.0, "isotope": "53Cr", "quadrupole_coupling_size_MHz": 1.46, "highest_NQR_line_MHz": 0.732}, "Ni1": {"Vzz_1e21_V_per_m2": -1.09, "asymmetry": 0.0, "isotope": "61Ni", "quadrupole_coupling_size_MHz": 4.26, "highest_NQR_line_MHz": 2.13}, "Ni2": {"Vzz_1e21_V_per_m2": -1.54, "asymmetry": 0.0, "isotope": "61Ni", "quadrupole_coupling_size_MHz": 6.04, "highest_NQR_line_MHz": 3.02}, "Ni3": {"Vzz_1e21_V_per_m2": -1.54, "asymmetry": 0.25, "isotope": "61Ni", "quadrupole_coupling_size_MHz": 6.03, "highest_NQR_line_MHz": 3.04}, "Ni4": {"Vzz_1e21_V_per_m2": 3.98, "asymmetry": 0.57, "isotope": "61Ni", "quadrupole_coupling_size_MHz": 15.6, "highest_NQR_line_MHz": 8.21}, "Ni5": {"Vzz_1e21_V_per_m2": -1.29, "asymmetry": 0.89, "isotope": "61Ni", "quadrupole_coupling_size_MHz": 5.04, "highest_NQR_line_MHz": 2.83}}}, "structure": {"cell": {"a": 4.972, "c": 7.043}, "sites": [["Ti", "1a", 0, 0, 0], ["Cr", "1c", 0.5, 0.5, 0], ["Ni", "1b", 0, 0, 0.5], ["Ni", "1d", 0.5, 0.5, 0.5], ["Ni", "2e", 0, 0.5, 0.5], ["Ni", "2f", 0, 0.5, 0], ["Ni", "8r", 0.2508, 0.2508, 0.2553]], "relaxed_in": "r²SCAN", "starting_structure": "a calculated one from the Alexandria database"}, "ground_state": {"method": "r²SCAN", "program": "our DFT code", "energy_above_hull_meV_per_atom": 37, "magnetic_order": "ferrimagnetic", "kind_of_order_is_decided_in_this_method": false}, "notes_on_the_results": {"notes": ["The gradient at Ni1, Ni2, Ni3, Ni4 and Ni5 is less sure than the known error says. In our repeats of gradients over 0.3 × 10²¹ V/m² that passed our other checks, our DFT code's and VASP's sizes differed by over a quarter at 17 of 48 sites of Ni and 12 of 44 of Ir, against 4% of all others.", "At Cr, Ni1, Ni2, Ni3, Ni4 and Ni5, a coarser mesh of k-points may change the gradient by up to a quarter, or by 0.04 × 10²¹ V/m² where it is small.", "Where the asymmetry is near 1, Vzz's sign and axis say little.", "The remaining notes are on the crystal's structure and ground state.", "The magnetic order is undecided, since the lowest states are too close to rank with confidence."]}, "run_times": {"this_property": ["Our DFT code, r²SCAN single point with electric field gradients, 2 runs (16 atoms, spin-polarised): 44 s (490 k-points) and 3.4 min (1,134 k-points) on 16 vCPUs."]}}